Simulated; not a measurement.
{"material": "amorphous Si₀.₆Zr₀.₄O₂ on InAlAs₂", "family": "amorphous insulators on silicon, germanium and other cubic channels", "design": {"channel": "InAlAs2", "host": "Si", "guest": "Zr", "share": 0.4, "nitrogen": 0}, "what": "one periodic stack of amorphous Si₀.₆Zr₀.₄O₂ and InAlAs₂(001), with two interfaces", "formula": "Al24In24Zr20As40O112Si30", "method": "A stack is periodic, with two abrupt interfaces on InAlAs₂(001), and has no native oxide, interlayer, hydrogen or fixed charge. Both of the channel's faces end in Al and In. The insulator has just enough extra anions to take the electrons of the faces' cut bonds. The channel is an unstrained, ordered cell of eight atoms, and not a random alloy. The insulator was melted and quenched between the faces by the learned potential PET-MAD, with every mass set to 25 u, under restraints that keep the channel whole, its back bonds free of anions, the anions apart and the film unpolarised. Then r²SCAN relaxed it for up to about eight steps at one k-point, with the channel's inner planes held, and lined up the two sides by the potentials at their atoms. The insulator's edges are medians over 6 cells of the glass alone, which PET-MAD quenched and r²SCAN relaxed. They are from PBE0 with 1/ε∞ of exact exchange, in one snapshot of PET-MAD's zero-point and 300 K vibrations. The channel's edges are HSE06's at r²SCAN's lattice, with the valence edge raised as spin–orbit coupling raises r²SCAN's. The code is our DFT code, but for the channel's lattice and spin–orbit shift and the glass's ε∞, which are VASP's.", "check_against_measurements": {"summary": "This method failed its check, against internal photoemission from one group on 12 channels and photoemission from seven groups on silicon. Between channels, a change in the insulator's conduction edge over the channel's valence edge was 0.68 eV off (root mean square), where 0.5 was allowed and predicting no change gives 0.70. A change of insulator was 0.69 eV off for electrons, against 0.64, and 0.87 for holes, against 0.92. Without silica, both were about twice as far off as predicting no change. Against internal photoemission, the conduction edges of insulators other than silica lay 0.5 eV too low on silicon, on average, and 0.5 eV too high on germanium. Barriers for holes were 0.7 eV too high on average, and Al₂O₃'s and HfO₂'s on silicon 0.9 to 2.3 eV too high. Nine of the alloy channels weren't compared, SiGe among them. The channel's gap, which the barrier for electrons subtracts, is unchecked, as are the density, the permittivity and the bonds.", "properties": {}}, "caveats": ["The potential feels no long-range field, and it sets where the ions near the interface end up, and so the interface's dipole. Melting eight pairs again in r²SCAN moved their mean barriers by up to 0.7 eV, and the standard errors leave that out.", "A stack has a gap if r²SCAN gives it over 0.3 eV at its one k-point. The others are averaged in, and the mean is unsound if they are the majority.", "By our own rule, a cell is partly crystallised if its cations' strongest Bragg peak is over half a perfect crystal's. Glassy ones have 0.15 to 0.4 of it, and some lie between.", "The hybrid's gaps of these glasses can miss those of real films by about 2 eV either way. Silica's is 9.9 eV against a measured 8.9 (Afanas'ev and Stesmans, 2000)."], "this_stack": {"electron_barrier_ev": 2.691, "hole_barrier_ev": 3.689, "r2scan_gap_at_one_k_point_ev": 1.685}, "mean_of_all_stacks": {"electron_barrier_ev": 2.456, "hole_barrier_ev": 3.929, "percent_with_a_gap": 100.0}, "partly_crystallised": false, "strongest_bragg_peak_of_the_cations": 0.149, "mean_atom_of_the_channel_faces": {"bonds_to_insulator_anions": 2.0, "bonds_to_insulator_cations": 0.0, "bonds_along_the_face": 0.0, "share_with_under_four_bonds": 0.062}, "largest_force_left_ev_angstrom": 0.286, "quench_ps": 13.8, "structure_from_learned_potential": {"lattice_angstrom": [[11.771, 0.0, 0.0], [0.0, 11.771, 0.0], [0.0, 0.0, 32.846]], "sites_fractional": [["Al", 0.0116, 0.962, 0.4447], ["In", 0.2899, 0.2857, 0.4474], ["Al", 0.9726, 0.5037, 0.4512], ["In", 0.2874, 0.7812, 0.4455], ["Al", 0.487, 0.0266, 0.4524], ["In", 0.7675, 0.2598, 0.4342], ["Al", 0.4878, 0.5003, 0.4507], ["In", 0.776, 0.7765, 0.4424], ["As", 0.1133, 0.3818, 0.4096], ["As", 0.394, 0.141, 0.399], ["As", 0.1253, 0.8562, 0.397], ["As", 0.3963, 0.6317, 0.4016], ["As", 0.6095, 0.3786, 0.402], ["As", 0.8996, 0.1107, 0.4034], ["As", 0.6069, 0.8849, 0.4086], ["As", 0.8823, 0.6256, 0.3989], ["Al", 0.0074, 0.2525, 0.3604], ["In", 0.254, 0.0056, 0.359], ["Al", 0.9997, 0.7436, 0.3555], ["In", 0.2488, 0.5045, 0.3612], ["Al", 0.5064, 0.2555, 0.3553], ["In", 0.747, 0.9998, 0.3594], ["Al", 0.5067, 0.7554, 0.3584], ["In", 0.7464, 0.4992, 0.3569], ["As", 0.1142, 0.125, 0.3136], ["As", 0.3858, 0.375, 0.3136], ["As", 0.1142, 0.625, 0.3136], ["As", 0.3858, 0.875, 0.3136], ["As", 0.6142, 0.125, 0.3136], ["As", 0.8858, 0.375, 0.3136], ["As", 0.6142, 0.625, 0.3136], ["As", 0.8858, 0.875, 0.3136], ["Al", 0.0, 0.0, 0.2688], ["In", 0.25, 0.25, 0.2688], ["Al", 0.0, 0.5, 0.2688], ["In", 0.25, 0.75, 0.2688], ["Al", 0.5, 0.0, 0.2688], ["In", 0.75, 0.25, 0.2688], ["Al", 0.5, 0.5, 0.2688], ["In", 0.75, 0.75, 0.2688], ["As", 0.1142, 0.375, 0.224], ["As", 0.3858, 0.125, 0.224], ["As", 0.1142, 0.875, 0.224], ["As", 0.3858, 0.625, 0.224], ["As", 0.6142, 0.375, 0.224], ["As", 0.8858, 0.125, 0.224], ["As", 0.6142, 0.875, 0.224], ["As", 0.8858, 0.625, 0.224], ["Al", 0.0, 0.25, 0.1792], ["In", 0.25, 0.0, 0.1792], ["Al", 0.0, 0.75, 0.1792], ["In", 0.25, 0.5, 0.1792], ["Al", 0.5, 0.25, 0.1792], ["In", 0.75, 0.0, 0.1792], ["Al", 0.5, 0.75, 0.1792], ["In", 0.75, 0.5, 0.1792], ["As", 0.1142, 0.125, 0.1344], ["As", 0.3858, 0.375, 0.1344], ["As", 0.1142, 0.625, 0.1344], ["As", 0.3858, 0.875, 0.1344], ["As", 0.6142, 0.125, 0.1344], ["As", 0.8858, 0.375, 0.1344], ["As", 0.6142, 0.625, 0.1344], ["As", 0.8858, 0.875, 0.1344], ["Al", 0.998, 0.0033, 0.0879], ["In", 0.2461, 0.2506, 0.0876], ["Al", 0.0025, 0.4996, 0.0899], ["In", 0.2458, 0.7584, 0.0879], ["Al", 0.5021, 0.9972, 0.0881], ["In", 0.754, 0.2455, 0.0907], ["Al", 0.5038, 0.5008, 0.0898], ["In", 0.7544, 0.7453, 0.087], ["As", 0.1063, 0.3771, 0.0422], ["As", 0.388, 0.1291, 0.0431], ["As", 0.116, 0.89, 0.0408], ["As", 0.394, 0.6347, 0.0484], ["As", 0.6218, 0.3723, 0.0472], ["As", 0.8826, 0.1253, 0.0431], ["As", 0.615, 0.8687, 0.0439], ["As", 0.9028, 0.6233, 0.0419], ["Al", 0.987, 0.2518, 0.995], ["In", 0.2671, 0.0032, 0.9939], ["Al", 0.0309, 0.7435, 0.9952], ["In", 0.2598, 0.5065, 0.0079], ["Al", 0.4769, 0.283, 0.0028], ["In", 0.73, 0.01, 0.9988], ["Al", 0.4887, 0.7578, 0.9963], ["In", 0.7839, 0.4675, 0.0045], ["O", 0.3518, 0.9603, 0.4668], ["Zr", 0.2693, 0.4111, 0.5825], ["O", 0.876, 0.3184, 0.9668], ["Si", 0.8176, 0.5904, 0.8498], ["O", 0.58, 0.0466, 0.9682], ["O", 0.3346, 0.4312, 0.8688], ["O", 0.3679, 0.8571, 0.6843], ["O", 0.9539, 0.9028, 0.5561], ["O", 0.8866, 0.3698, 0.6685], ["O", 0.4811, 0.321, 0.6873], ["O", 0.1221, 0.4833, 0.8454], ["O", 0.3491, 0.2427, 0.7657], ["O", 0.8641, 0.4946, 0.6123], ["O", 0.6958, 0.2893, 0.6712], ["Zr", 0.2532, 0.7449, 0.7042], ["O", 0.3406, 0.2464, 0.5831], ["Si", 0.2678, 0.3507, 0.7569], ["Si", 0.8941, 0.629, 0.6165], ["O", 0.9018, 0.8981, 0.8847], ["O", 0.5536, 0.1182, 0.8888], ["O", 0.6246, 0.8732, 0.6794], ["Si", 0.2556, 0.7008, 0.5455], ["O", 0.5937, 0.576, 0.4748], ["O", 0.9255, 0.8605, 0.4704], ["Zr", 0.8436, 0.1907, 0.6682], ["O", 0.9094, 0.1921, 0.725], ["Zr", 0.2087, 0.9954, 0.8282], ["Zr", 0.3585, 0.8884, 0.6228], ["O", 0.8824, 0.6849, 0.573], ["O", 0.8016, 0.6667, 0.6521], ["Zr", 0.5932, 0.0377, 0.8387], ["O", 0.2985, 0.6248, 0.8328], ["O", 0.2325, 0.6339, 0.6594], ["O", 0.8316, 0.7238, 0.843], ["O", 0.0649, 0.0391, 0.8548], ["O", 0.2721, 0.2912, 0.9309], ["Zr", 0.3965, 0.4053, 0.9253], ["Zr", 0.6004, 0.7592, 0.9013], ["Zr", 0.8626, 0.026, 0.5895], ["O", 0.9636, 0.8916, 0.6497], ["Si", 0.1182, 0.5651, 0.6484], ["O", 0.5558, 0.7227, 0.8422], ["O", 0.551, 0.218, 0.5429], ["O", 0.7061, 0.5789, 0.8792], ["Si", 0.4107, 0.1268, 0.7808], ["O", 0.291, 0.1653, 0.4935], ["Si", 0.4766, 0.2739, 0.5791], ["O", 0.7695, 0.6959, 0.5005], ["O", 0.5514, 0.4375, 0.9037], ["O", 0.0722, 0.411, 0.9202], ["O", 0.2597, 0.8399, 0.8167], ["O", 0.2932, 0.6992, 0.4991], ["O", 0.5965, 0.0857, 0.4827], ["O", 0.3084, 0.5833, 0.5671], ["O", 0.8758, 0.3935, 0.467], ["O", 0.997, 0.6041, 0.4885], ["O", 0.5459, 0.1269, 0.7804], ["Si", 0.549, 0.7816, 0.7991], ["O", 0.5413, 0.2283, 0.6193], ["O", 0.4351, 0.7302, 0.7768], ["O", 0.722, 0.8622, 0.6099], ["O", 0.2816, 0.2224, 0.6726], ["O", 0.155, 0.6714, 0.9805], ["Zr", 0.0156, 0.352, 0.7117], ["O", 0.2814, 0.9867, 0.9307], ["O", 0.3958, 0.4001, 0.9907], ["O", 0.7689, 0.3685, 0.8966], ["O", 0.5057, 0.2513, 0.9515], ["Zr", 0.1777, 0.1613, 0.6196], ["Si", 0.0094, 0.1647, 0.8624], ["O", 0.7405, 0.0755, 0.549], ["O", 0.0458, 0.2446, 0.6548], ["O", 0.0867, 0.4853, 0.6865], ["Si", 0.5695, 0.2337, 0.667], ["Si", 0.8204, 0.8594, 0.8483], ["O", 0.4636, 0.4132, 0.5727], ["O", 0.1134, 0.8358, 0.7093], ["O", 0.7169, 0.9896, 0.7468], ["Si", 0.5947, 0.8603, 0.6291], ["O", 0.0465, 0.061, 0.5963], ["Si", 0.5866, 0.147, 0.9354], ["Zr", 0.8283, 0.1816, 0.7844], ["O", 0.2639, 0.4385, 0.7919], ["O", 0.4707, 0.8777, 0.9009], ["O", 0.1335, 0.0382, 0.6777], ["Zr", 0.9747, 0.3488, 0.6047], ["Si", 0.3497, 0.345, 0.6773], ["Si", 0.0891, 0.9061, 0.6685], ["O", 0.5681, 0.1121, 0.6897], ["O", 0.742, 0.477, 0.524], ["O", 0.9245, 0.5353, 0.8734], ["O", 0.3859, 0.8564, 0.9794], ["O", 0.668, 0.776, 0.7718], ["O", 0.9113, 0.192, 0.8964], ["Si", 0.8228, 0.3716, 0.5134], ["O", 0.8718, 0.2028, 0.6062], ["Si", 0.8032, 0.452, 0.7669], ["Zr", 0.5547, 0.9847, 0.7278], ["O", 0.1205, 0.2354, 0.8767], ["Si", 0.866, 0.8663, 0.9324], ["O", 0.084, 0.211, 0.9589], ["O", 0.9599, 0.7847, 0.9528], ["Si", 0.6776, 0.5957, 0.5128], ["Zr", 0.5047, 0.5806, 0.5962], ["Zr", 0.9486, 0.7381, 0.5216], ["Zr", 0.1258, 0.9136, 0.5742], ["Si", 0.7714, 0.8671, 0.7633], ["O", 0.3774, 0.047, 0.74], ["Si", 0.8224, 0.2659, 0.9233], ["O", 0.7195, 0.1867, 0.938], ["O", 0.1187, 0.4836, 0.6078], ["O", 0.1337, 0.2914, 0.5812], ["O", 0.7421, 0.5021, 0.7256], ["O", 0.0165, 0.6536, 0.6376], ["Si", 0.6549, 0.1511, 0.5213], ["Zr", 0.7472, 0.4818, 0.6664], ["Si", 0.2117, 0.6562, 0.935], ["O", 0.7347, 0.1103, 0.8259], ["Zr", 0.8071, 0.8458, 0.6679], ["O", 0.6885, 0.8989, 0.8572], ["Zr", 0.2173, 0.1133, 0.7243], ["O", 0.3595, 0.083, 0.8234], ["O", 0.6026, 0.6264, 0.5528], ["O", 0.9601, 0.2069, 0.8184], ["O", 0.1096, 0.6274, 0.9041], ["O", 0.2697, 0.0241, 0.6039], ["Si", 0.2569, 0.4942, 0.837], ["O", 0.5326, 0.6975, 0.9513], ["O", 0.3288, 0.4246, 0.6381], ["O", 0.7941, 0.5333, 0.806], ["O", 0.7094, 0.5173, 0.9541], ["O", 0.9194, 0.3498, 0.5457], ["O", 0.8423, 0.8186, 0.7255], ["O", 0.3067, 0.416, 0.7163], ["O", 0.2792, 0.7639, 0.9171], ["O", 0.512, 0.7472, 0.6208], ["O", 0.172, 0.8528, 0.6338], ["O", 0.1175, 0.7379, 0.5479], ["O", 0.7516, 0.3268, 0.777], ["Si", 0.3073, 0.7202, 0.7982], ["O", 0.2947, 0.5475, 0.9434], ["O", 0.5263, 0.9194, 0.7934], ["O", 0.6037, 0.5103, 0.6362], ["Si", 0.3592, 0.8729, 0.9296], ["O", 0.7449, 0.8001, 0.9284], ["O", 0.3892, 0.4111, 0.4705], ["Si", 0.054, 0.5118, 0.8867], ["O", 0.8059, 0.0321, 0.6507], ["O", 0.1614, 0.0446, 0.7737], ["Si", 0.242, 0.0403, 0.487], ["O", 0.7409, 0.256, 0.5017], ["O", 0.1279, 0.0429, 0.459], ["O", 0.8501, 0.9037, 0.8019], ["O", 0.2355, 0.6824, 0.7585], ["Si", 0.1398, 0.2861, 0.9224], ["O", 0.3073, 0.805, 0.5726], ["O", 0.5107, 0.9615, 0.6156], ["O", 0.9357, 0.4312, 0.755], ["O", 0.1538, 0.2768, 0.743], ["O", 0.8541, 0.981, 0.9577], ["Si", 0.6811, 0.4704, 0.9101], ["O", 0.2011, 0.9702, 0.5261]]}, "structure_after_r2scan": {"lattice_angstrom": [[11.771, 0.0, 0.0], [0.0, 11.771, 0.0], [0.0, 0.0, 32.846]], "sites_fractional": [["Al", 0.0075, 0.9552, 0.4483], ["In", 0.2872, 0.2823, 0.4493], ["Al", 0.969, 0.5001, 0.4531], ["In", 0.2869, 0.7783, 0.4488], ["Al", 0.4829, 0.0228, 0.4528], ["In", 0.7636, 0.2568, 0.4358], ["Al", 0.4876, 0.4957, 0.452], ["In", 0.7689, 0.7696, 0.4459], ["As", 0.1107, 0.3792, 0.4112], ["As", 0.3894, 0.138, 0.4001], ["As", 0.1238, 0.8531, 0.3998], ["As", 0.3948, 0.6306, 0.4036], ["As", 0.6081, 0.3757, 0.4028], ["As", 0.8988, 0.1093, 0.4058], ["As", 0.6048, 0.881, 0.4097], ["As", 0.8802, 0.6247, 0.4011], ["Al", 0.006, 0.2512, 0.3611], ["In", 0.2507, 0.0017, 0.3597], ["Al", 0.9985, 0.7426, 0.3566], ["In", 0.2471, 0.5025, 0.3622], ["Al", 0.5035, 0.2524, 0.3559], ["In", 0.7465, 0.9988, 0.3605], ["Al", 0.5043, 0.7528, 0.3589], ["In", 0.7459, 0.4984, 0.3577], ["As", 0.1142, 0.125, 0.3136], ["As", 0.3858, 0.375, 0.3136], ["As", 0.1142, 0.625, 0.3136], ["As", 0.3858, 0.875, 0.3136], ["As", 0.6142, 0.125, 0.3136], ["As", 0.8858, 0.375, 0.3136], ["As", 0.6142, 0.625, 0.3136], ["As", 0.8858, 0.875, 0.3136], ["Al", 0.0, 0.0, 0.2688], ["In", 0.25, 0.25, 0.2688], ["Al", 0.0, 0.5, 0.2688], ["In", 0.25, 0.75, 0.2688], ["Al", 0.5, 0.0, 0.2688], ["In", 0.75, 0.25, 0.2688], ["Al", 0.5, 0.5, 0.2688], ["In", 0.75, 0.75, 0.2688], ["As", 0.1142, 0.375, 0.224], ["As", 0.3858, 0.125, 0.224], ["As", 0.1142, 0.875, 0.224], ["As", 0.3858, 0.625, 0.224], ["As", 0.6142, 0.375, 0.224], ["As", 0.8858, 0.125, 0.224], ["As", 0.6142, 0.875, 0.224], ["As", 0.8858, 0.625, 0.224], ["Al", 0.0, 0.25, 0.1792], ["In", 0.25, 0.0, 0.1792], ["Al", 0.0, 0.75, 0.1792], ["In", 0.25, 0.5, 0.1792], ["Al", 0.5, 0.25, 0.1792], ["In", 0.75, 0.0, 0.1792], ["Al", 0.5, 0.75, 0.1792], ["In", 0.75, 0.5, 0.1792], ["As", 0.1142, 0.125, 0.1344], ["As", 0.3858, 0.375, 0.1344], ["As", 0.1142, 0.625, 0.1344], ["As", 0.3858, 0.875, 0.1344], ["As", 0.6142, 0.125, 0.1344], ["As", 0.8858, 0.375, 0.1344], ["As", 0.6142, 0.625, 0.1344], ["As", 0.8858, 0.875, 0.1344], ["Al", 0.9951, 0.0038, 0.0887], ["In", 0.2425, 0.253, 0.0887], ["Al", 0.0005, 0.4987, 0.09], ["In", 0.2458, 0.7552, 0.0892], ["Al", 0.5036, 0.9948, 0.0892], ["In", 0.7527, 0.2457, 0.0908], ["Al", 0.5007, 0.5047, 0.0892], ["In", 0.7503, 0.7458, 0.0873], ["As", 0.0981, 0.3706, 0.0424], ["As", 0.3864, 0.1274, 0.0462], ["As", 0.1037, 0.8773, 0.0419], ["As", 0.3886, 0.6377, 0.0457], ["As", 0.6159, 0.3711, 0.0479], ["As", 0.876, 0.1188, 0.0432], ["As", 0.605, 0.8634, 0.043], ["As", 0.8953, 0.6201, 0.0426], ["Al", 0.9764, 0.2455, 0.9956], ["In", 0.263, 0.9895, 0.004], ["Al", 0.0184, 0.7321, 0.9944], ["In", 0.2497, 0.5026, 0.01], ["Al", 0.4702, 0.2802, 0.0053], ["In", 0.7238, 0.0036, 0.9989], ["Al", 0.4709, 0.7691, 0.9926], ["In", 0.7775, 0.4633, 0.0052], ["O", 0.3493, 0.9577, 0.4696], ["Zr", 0.2661, 0.4008, 0.5882], ["O", 0.8625, 0.3121, 0.9687], ["Si", 0.7983, 0.5701, 0.8494], ["O", 0.5658, 0.0353, 0.972], ["O", 0.3209, 0.4097, 0.8705], ["O", 0.3827, 0.8478, 0.6941], ["O", 0.9581, 0.8967, 0.5576], ["O", 0.8648, 0.3489, 0.671], ["O", 0.4798, 0.2988, 0.6918], ["O", 0.1097, 0.4692, 0.8464], ["O", 0.3287, 0.2233, 0.7696], ["O", 0.8798, 0.4864, 0.6162], ["O", 0.6877, 0.2257, 0.6801], ["Zr", 0.2667, 0.7297, 0.7194], ["O", 0.3357, 0.234, 0.588], ["Si", 0.2582, 0.3389, 0.7593], ["Si", 0.9068, 0.6206, 0.6201], ["O", 0.8809, 0.8728, 0.8828], ["O", 0.5389, 0.1067, 0.8932], ["O", 0.6158, 0.851, 0.6817], ["Si", 0.2535, 0.6908, 0.5486], ["O", 0.5925, 0.5697, 0.4777], ["O", 0.9202, 0.8534, 0.4735], ["Zr", 0.8416, 0.1659, 0.6697], ["O", 0.9007, 0.1697, 0.727], ["Zr", 0.2007, 0.985, 0.8462], ["Zr", 0.352, 0.8715, 0.6297], ["O", 0.8892, 0.6814, 0.5778], ["O", 0.8141, 0.6507, 0.657], ["Zr", 0.5644, 0.0183, 0.8431], ["O", 0.2872, 0.6097, 0.8395], ["O", 0.23, 0.6236, 0.6742], ["O", 0.8103, 0.7021, 0.8391], ["O", 0.0409, 0.0213, 0.8616], ["O", 0.2533, 0.2702, 0.9307], ["Zr", 0.3777, 0.3859, 0.9273], ["Zr", 0.5863, 0.7388, 0.8982], ["Zr", 0.8689, 0.0294, 0.5856], ["O", 0.9651, 0.8761, 0.6655], ["Si", 0.1188, 0.555, 0.6582], ["O", 0.5292, 0.6986, 0.8396], ["O", 0.5448, 0.2023, 0.5456], ["O", 0.6884, 0.566, 0.8802], ["Si", 0.3966, 0.1115, 0.787], ["O", 0.2858, 0.1635, 0.4959], ["Si", 0.4719, 0.258, 0.5822], ["O", 0.7647, 0.691, 0.5052], ["O", 0.5325, 0.4352, 0.91], ["O", 0.0558, 0.3969, 0.9202], ["O", 0.2438, 0.8295, 0.8274], ["O", 0.2992, 0.6975, 0.5031], ["O", 0.5928, 0.0846, 0.482], ["O", 0.2996, 0.5702, 0.5695], ["O", 0.8718, 0.3901, 0.4694], ["O", 0.9935, 0.5964, 0.4919], ["O", 0.5302, 0.119, 0.7886], ["Si", 0.5192, 0.7672, 0.7985], ["O", 0.5382, 0.2148, 0.6222], ["O", 0.3963, 0.7222, 0.7768], ["O", 0.708, 0.8138, 0.6143], ["O", 0.2733, 0.2193, 0.6752], ["O", 0.1448, 0.6637, 0.9804], ["Zr", 0.999, 0.3341, 0.7154], ["O", 0.2585, 0.9616, 0.9057], ["O", 0.379, 0.3885, 0.9931], ["O", 0.7463, 0.3577, 0.9007], ["O", 0.492, 0.241, 0.9545], ["Zr", 0.1785, 0.1495, 0.6261], ["Si", 0.9837, 0.1463, 0.8632], ["O", 0.7392, 0.0684, 0.5467], ["O", 0.0343, 0.2344, 0.6585], ["O", 0.0677, 0.476, 0.694], ["Si", 0.5566, 0.2012, 0.6707], ["Si", 0.7975, 0.8377, 0.8465], ["O", 0.4608, 0.397, 0.5748], ["O", 0.1415, 0.8392, 0.7178], ["O", 0.6884, 0.9779, 0.7471], ["Si", 0.5833, 0.8251, 0.633], ["O", 0.048, 0.0499, 0.6004], ["Si", 0.5725, 0.1353, 0.9391], ["Zr", 0.7943, 0.1451, 0.785], ["O", 0.2589, 0.4281, 0.7941], ["O", 0.4611, 0.8663, 0.8951], ["O", 0.1307, 0.0323, 0.6827], ["Zr", 0.9725, 0.3362, 0.6077], ["Si", 0.3512, 0.3337, 0.6807], ["Si", 0.095, 0.8969, 0.6765], ["O", 0.5212, 0.0779, 0.6886], ["O", 0.7414, 0.4727, 0.5283], ["O", 0.9079, 0.5206, 0.8734], ["O", 0.3671, 0.8703, 0.9715], ["O", 0.6324, 0.7644, 0.7684], ["O", 0.89, 0.1827, 0.8982], ["Si", 0.8199, 0.367, 0.5157], ["O", 0.8687, 0.1945, 0.6066], ["Si", 0.7791, 0.4222, 0.769], ["Zr", 0.5184, 0.9511, 0.7258], ["O", 0.0965, 0.2211, 0.8756], ["Si", 0.8472, 0.8476, 0.931], ["O", 0.0652, 0.1975, 0.9583], ["O", 0.9441, 0.7719, 0.9529], ["Si", 0.6732, 0.5891, 0.5166], ["Zr", 0.5035, 0.5567, 0.6004], ["Zr", 0.946, 0.7316, 0.5239], ["Zr", 0.1291, 0.904, 0.5779], ["Si", 0.7404, 0.854, 0.7616], ["O", 0.3592, 0.0287, 0.7477], ["Si", 0.8051, 0.2562, 0.9262], ["O", 0.7053, 0.1766, 0.9438], ["O", 0.1282, 0.4697, 0.6187], ["O", 0.1309, 0.2818, 0.5868], ["O", 0.7207, 0.4796, 0.7284], ["O", 0.0275, 0.6476, 0.6414], ["Si", 0.6503, 0.146, 0.5214], ["Zr", 0.7536, 0.4841, 0.6699], ["Si", 0.1981, 0.64, 0.9348], ["O", 0.7128, 0.0827, 0.8311], ["Zr", 0.8015, 0.8345, 0.6677], ["O", 0.6656, 0.8717, 0.8575], ["Zr", 0.1987, 0.0983, 0.736], ["O", 0.3525, 0.0693, 0.831], ["O", 0.5956, 0.615, 0.5565], ["O", 0.9283, 0.1752, 0.819], ["O", 0.0923, 0.6135, 0.9051], ["O", 0.2725, 0.0125, 0.6119], ["Si", 0.2456, 0.478, 0.8394], ["O", 0.5097, 0.6987, 0.9495], ["O", 0.3444, 0.4201, 0.6421], ["O", 0.7676, 0.5015, 0.8088], ["O", 0.6993, 0.5183, 0.9559], ["O", 0.9164, 0.3413, 0.548], ["O", 0.8159, 0.8013, 0.7262], ["O", 0.3066, 0.4035, 0.72], ["O", 0.2727, 0.7422, 0.917], ["O", 0.4937, 0.7159, 0.6289], ["O", 0.1665, 0.8443, 0.6387], ["O", 0.1163, 0.7304, 0.5493], ["O", 0.7288, 0.2965, 0.778], ["Si", 0.2767, 0.7101, 0.8069], ["O", 0.2759, 0.5284, 0.944], ["O", 0.4991, 0.904, 0.796], ["O", 0.6136, 0.49, 0.6377], ["Si", 0.3427, 0.8617, 0.9202], ["O", 0.7275, 0.7783, 0.9284], ["O", 0.3874, 0.4077, 0.4716], ["Si", 0.038, 0.498, 0.8867], ["O", 0.8065, 0.0089, 0.643], ["O", 0.1529, 0.0421, 0.7859], ["Si", 0.2408, 0.0362, 0.4913], ["O", 0.7335, 0.2552, 0.5039], ["O", 0.1216, 0.0312, 0.4665], ["O", 0.8201, 0.8871, 0.8007], ["O", 0.1958, 0.6726, 0.7696], ["Si", 0.1206, 0.2706, 0.9213], ["O", 0.2992, 0.7921, 0.5788], ["O", 0.5055, 0.9284, 0.6166], ["O", 0.9127, 0.4084, 0.7579], ["O", 0.1402, 0.2719, 0.7465], ["O", 0.8351, 0.9652, 0.9547], ["Si", 0.6639, 0.4634, 0.9137], ["O", 0.211, 0.9697, 0.5327]]}, "definitions": "The barrier for holes is the channel's valence edge less the insulator's, and that for electrons is the insulator's conduction edge less the channel's. By our own rule, the glass's valence edge passes over one filled level for every 20 anions, which in oxides usually puts it 0.2 to 0.7 eV under the highest, and with nitrogen can put it further. Its conduction edge passes over up to as many empty levels that are spread over fewer than ten atoms.", "run_times": ["r²SCAN and HSE06 on the channel's crystal in our DFT code (8 atoms): 322 s on 16 vCPUs (Intel Xeon).", "melt, quench and vibrations of the glass with PET-MAD, 6 runs (105 atoms): 914 to 1,838 s each on 4 vCPUs (AMD EPYC, Intel Xeon).", "r²SCAN relaxation of the glass in our DFT code, 6 runs (105 atoms): 167 to 313 s each on 16 vCPUs (AMD EPYC).", "levels of the glass in our DFT code, once with HSE06 and twice with dielectric-dependent PBE0, 6 runs (105 atoms): 193 to 270 s each on 16 vCPUs (AMD EPYC).", "melt and quench of the insulator on the channel with PET-MAD, 10 runs (250 atoms): 1,016 to 1,370 s each on 16 vCPUs (AMD EPYC).", "r²SCAN relaxation of the stack in our DFT code, 10 runs (250 atoms): 243 to 719 s each on 16 vCPUs (AMD EPYC, Intel Xeon)."]}